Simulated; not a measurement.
{"material": "amorphous Ge₄₈Te₃₇S₁₅", "family": "selector and phase-change alloys", "design": {"base": "Ge", "second": "S", "second_percent": 15, "third": "Te", "third_percent": 37, "fourth": null, "fourth_percent": 0}, "nominal_atomic_percent": {"Ge": 48.0, "S": 15.0, "Te": 37.0}, "method": "One cell of this glass, which learned potentials quenched from the melt and DFT then relaxed. One cell's values scatter about the glass's. The melts were cooled under a load, which was chosen to bring six trial glasses near their measured densities. So fast a quench leaves more disorder than a real glass has, and the composition may really crystallise or unmix. VASP then calculated the cells in r²SCAN+rVV10 at one k-point, without spin. A cell counts as relaxed if no force is over 0.15 eV/Å. A learned potential proposes how the ions follow a strain or a field, and directions in which it slides are pinned. That can leave one cell's modulus a fifth too high. The moduli are Voigt's averages, an upper bound. Neighbours are counted within 0.4 Å of the sum of their covalent radii but not across four-membered rings, and their means are over the atoms. The mean bond length averages each kind of bond's median. The formation energy is from the elements' crystals and molecules, whose runs had their own cutoff and k-meshes, with no correction. The electrons' responses are plain r²SCAN's. The spectrum is of independent electrons on a finer mesh, with the empty bands raised by HSE06's shift. Tauc's line is fitted where α is 100,000 to 400,000 per cm. The index is at 1550 nm, from that spectrum alone. The index leaves out the defects' absorption, below the Tauc gap or under 0.25 eV in r²SCAN. A nearly gapless cell's index can be a fifth from the others'.", "check_against_measurements": {"summary": "Against measurements on chalcogenide films and glasses, this method's mean error, and its root-mean-square error in a change, were: density 3% low and 4% (32 cases, and 1 with no value); Young's modulus 14% low and 20% (32 cases); index 7% high and 11% (18 cases); dielectric constant κ 4% high and 24% (8 cases, and 2 with no value); Tauc gap 22% low and 29% (27 cases). Over amorphous materials of all sorts, they were 1% high and 2% for 50 bond lengths, and 1% high and 13% for 53 coordination numbers. Between like materials the Tauc gap did no better than predicting no change. There were too few cases to judge dielectric constant κ. No formation energy or thermal conductivity was compared.", "properties": {"density": {"bar": "met", "least_change_taken_as_resolved": "10%"}, "Young's modulus": {"bar": "missed, with an error in a change of 20%, against a bar of 13% and 44% for predicting no change", "least_change_taken_as_resolved": "22%"}, "refractive index": {"bar": "missed, with an error in a change of 11%, against a bar of 3.5% and 22% for predicting no change", "least_change_taken_as_resolved": "13%"}, "mean bond length": {"bar": "missed, with an error in a change of 2.7% among films, against a bar of 2% and 22% for predicting no change", "least_change_taken_as_resolved": "4%"}, "mean coordination number": {"bar": "missed, with an error in a change of 13% (15% among films), against a bar of 10% and 69% for predicting no change", "least_change_taken_as_resolved": "17%"}}, "failed": {"Tauc gap, between like materials": "an error in a change of 29%, against a bar of 9% and 24% for predicting no change"}}, "atoms_in_the_cell": {"Ge": 48, "S": 15, "Te": 37}, "density_g_per_cm3": 5.171, "youngs_modulus_gpa": 27.22, "mean_coordination": 2.92, "mean_bond_length_angstrom": 2.654, "formation_energy_ev_per_atom": -0.005, "static_dielectric_constant": 34.596, "refractive_index": 4.8, "tauc_gap_ev": 0.512, "bulk_modulus_gpa": 22.634, "shear_modulus_gpa": 10.473, "electronic_dielectric_constant": 17.219, "hse06_gap_between_levels_at_gamma_ev": 0.788, "failures": [], "structure_from_the_learned_potential": {"cubic_cell_side_angstrom": 14.042, "positions_angstrom": {"Ge": [[8.554, 9.544, 7.137], [4.164, 0.291, 6.139], [12.52, 12.453, 11.052], [7.021, 5.314, 13.724], [10.991, 5.259, 11.842], [5.28, 5.732, 11.879], [8.734, 13.245, 12.312], [3.23, 1.595, 11.123], [4.202, 11.039, 4.14], [8.942, 8.8, 1.711], [2.428, 2.731, 7.414], [12.64, 0.9, 3.511], [4.396, 9.869, 12.978], [11.135, 11.686, 0.855], [2.81, 8.354, 10.115], [5.013, 11.54, 1.784], [7.251, 0.022, 5.161], [9.983, 4.914, 2.603], [6.333, 14.008, 9.543], [8.095, 6.381, 1.671], [5.256, 4.93, 9.311], [7.506, 7.441, 4.762], [2.05, 13.811, 2.808], [8.852, 3.603, 5.917], [1.142, 11.305, 0.026], [11.036, 9.149, 10.683], [1.362, 5.079, 10.178], [13.935, 0.839, 0.189], [8.356, 6.575, 9.552], [11.667, 6.45, 7.854], [2.059, 6.391, 6.853], [3.044, 12.225, 10.575], [7.612, 12.469, 1.567], [1.285, 4.115, 13.618], [10.129, 10.964, 4.59], [10.213, 12.122, 9.023], [2.643, 3.429, 3.573], [0.125, 7.98, 13.575], [7.768, 3.289, 10.652], [0.774, 12.722, 7.742], [5.755, 3.441, 3.355], [13.715, 4.774, 1.297], [5.393, 0.71, 13.679], [11.542, 0.369, 6.938], [0.586, 8.655, 8.422], [2.822, 7.407, 2.183], [11.916, 10.739, 7.495], [0.842, 9.931, 4.012]], "S": [[3.625, 6.712, 8.599], [2.163, 12.034, 4.458], [3.361, 0.073, 9.31], [9.582, 13.385, 7.139], [2.226, 9.845, 12.517], [9.881, 7.975, 8.416], [13.782, 10.854, 8.974], [13.863, 13.283, 1.959], [7.724, 0.332, 0.127], [3.324, 3.534, 9.677], [5.642, 1.574, 11.438], [1.116, 8.943, 1.638], [3.078, 12.435, 0.94], [4.987, 9.33, 1.001], [6.339, 6.414, 3.146]], "Te": [[0.985, 13.307, 12.051], [6.266, 1.647, 7.269], [3.174, 8.651, 4.799], [11.301, 9.22, 2.794], [2.86, 6.135, 13.068], [6.39, 7.835, 7.003], [12.98, 7.243, 10.223], [2.282, 2.028, 0.764], [9.829, 6.167, 5.051], [13.945, 3.268, 11.617], [5.318, 12.127, 12.055], [7.608, 9.898, 3.706], [5.496, 8.292, 11.2], [9.887, 13.231, 3.064], [8.893, 0.897, 10.206], [12.87, 12.474, 5.615], [12.198, 2.648, 1.432], [11.996, 6.485, 0.454], [0.973, 1.689, 4.807], [9.359, 7.481, 12.016], [13.122, 0.552, 9.02], [0.282, 4.431, 7.756], [11.22, 13.915, 13.058], [0.903, 5.572, 3.452], [5.684, 11.927, 6.158], [8.98, 3.671, 13.089], [7.912, 10.878, 9.353], [5.109, 0.672, 3.491], [12.567, 10.073, 12.921], [9.938, 4.38, 9.197], [5.396, 3.505, 0.687], [12.888, 8.526, 6.259], [3.479, 10.53, 8.616], [11.44, 2.673, 5.747], [8.665, 10.628, 13.83], [3.855, 4.548, 5.954], [8.406, 2.781, 3.312]]}}, "structure_relaxed_by_dft": {"cubic_cell_side_angstrom": 14.078, "positions_angstrom": {"Ge": [[8.468, 9.625, 7.127], [4.157, 0.244, 6.335], [12.63, 12.386, 11.174], [6.955, 5.301, 13.728], [11.083, 5.289, 11.955], [5.245, 5.734, 11.874], [8.743, 13.311, 12.378], [3.225, 1.622, 11.183], [4.321, 11.213, 4.176], [8.988, 8.852, 1.679], [2.564, 2.732, 7.419], [12.657, 0.883, 3.611], [4.316, 9.818, 13.062], [11.246, 11.685, 0.862], [2.857, 8.336, 10.11], [5.028, 11.523, 1.725], [7.275, 0.17, 5.306], [9.916, 4.877, 2.334], [6.338, 0.039, 9.618], [8.068, 6.456, 1.574], [5.283, 4.923, 9.367], [7.619, 7.399, 4.742], [2.043, 13.928, 2.96], [8.827, 3.681, 5.78], [1.104, 11.248, 0.194], [11.112, 9.145, 10.61], [1.358, 5.079, 10.195], [13.952, 0.776, 0.343], [8.396, 6.631, 9.455], [11.717, 6.449, 7.726], [2.073, 6.423, 6.869], [2.997, 12.276, 10.636], [7.727, 12.526, 1.613], [1.253, 4.067, 13.662], [10.166, 10.986, 4.513], [10.17, 12.235, 9.12], [2.564, 3.554, 3.632], [0.27, 7.951, 13.577], [7.908, 3.408, 10.611], [0.713, 12.756, 7.829], [5.801, 3.488, 3.377], [13.725, 4.729, 1.335], [5.369, 0.599, 13.687], [11.466, 0.387, 6.96], [0.619, 8.685, 8.39], [2.906, 7.502, 2.091], [11.907, 10.745, 7.543], [0.976, 10.116, 4.035]], "S": [[3.71, 6.723, 8.595], [2.256, 12.155, 4.629], [3.319, 0.078, 9.38], [9.526, 13.367, 7.163], [2.159, 9.866, 12.566], [9.924, 7.976, 8.235], [13.784, 10.837, 9.015], [13.927, 13.316, 2.153], [7.722, 0.353, 0.147], [3.356, 3.546, 9.7], [5.649, 1.6, 11.457], [1.058, 8.909, 1.609], [3.023, 12.376, 1.031], [4.855, 9.199, 1.054], [6.378, 6.463, 3.117]], "Te": [[0.986, 13.35, 12.176], [6.175, 1.771, 7.427], [3.302, 8.758, 4.667], [11.349, 9.174, 2.791], [2.796, 6.15, 13.054], [6.407, 7.764, 6.95], [13.006, 7.192, 10.091], [2.274, 2.013, 0.84], [9.983, 6.108, 4.84], [13.937, 3.3, 11.607], [5.306, 12.089, 12.129], [7.659, 9.889, 3.725], [5.52, 8.314, 11.259], [10.053, 13.294, 2.967], [8.913, 0.933, 10.259], [12.882, 12.534, 5.69], [12.148, 2.617, 1.49], [12.046, 6.465, 0.413], [0.965, 1.707, 4.899], [9.433, 7.489, 11.936], [13.025, 0.541, 9.059], [0.357, 4.367, 7.725], [11.282, 13.908, 13.093], [0.713, 5.599, 3.54], [5.845, 12.005, 6.255], [9.009, 3.73, 13.137], [7.997, 10.76, 9.492], [5.075, 0.715, 3.68], [12.605, 9.963, 12.837], [9.967, 4.419, 9.086], [5.304, 3.566, 0.704], [13.008, 8.622, 6.18], [3.421, 10.581, 8.659], [11.415, 2.726, 5.762], [8.779, 10.676, 13.831], [3.893, 4.623, 5.945], [8.408, 2.74, 3.181]]}}, "run_times": ["melt and quench on a learned NEP in LAMMPS, and an anneal on PET-MAD-S 1.6, 6 runs (100 atoms): 836 to 898 s each on 4 vCPUs (Intel Xeon).", "r²SCAN+rVV10 relaxation in VASP, 6 runs (100 atoms): 538 to 2,457 s each on 16 vCPUs (AMD EPYC, Intel Xeon).", "r²SCAN response to a field in VASP, with no result, 2 runs: 113 to 132 s each on 16 vCPUs (AMD EPYC).", "r²SCAN+rVV10 elastic constants in VASP, 6 runs (100 atoms): 914 to 1,689 s each on 16 vCPUs (AMD EPYC, Intel Xeon).", "HSE06 levels in VASP, 4 runs (100 atoms): 194 to 235 s each on 16 vCPUs (AMD EPYC).", "r²SCAN optical spectrum in VASP, 4 runs (100 atoms): 423 to 915 s each on 16 vCPUs (AMD EPYC).", "r²SCAN response to a field in VASP, 2 runs (100 atoms): 1,539 to 3,267 s each on 16 vCPUs (AMD EPYC, Intel Xeon).", "r²SCAN+rVV10 force constants in VASP, 2 runs (100 atoms): 609 to 796 s each on 16 vCPUs (AMD EPYC)."]}